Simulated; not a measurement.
{"formula": "NiRhTe4", "space_group": "P2/m", "property": "orbital make-up of the electronic states", "method": {"name": "r²SCAN+rVV10, with Löwdin's projections of the states", "program": "our DFT code", "known_error": "In our tests on 61 crystals, our DFT code and VASP agreed within 0.05 eV on a centre and 1 point on a share nine times in ten, but another choice of orbitals often changes a share by 10 to 60% of itself, and typically moves a centre by 0.1 eV, or by 0.3 for an early metal's d and 0.7 for a metal's p."}, "notes": ["Our DFT code projects the states on free atoms' orbitals, made orthogonal by Löwdin's method, and our own script averages over energy, so counts and shares are approximate.", "A shell's centre is the mean energy of the middle 80% of its filled states, over all its element's atoms, and its marks are the means around their 10% and 90% points. Its count includes its share of the bonds, so a formally empty shell has one too.", "Energies are from the Fermi level, and states are counted down to −12 eV, or −17 for Te 5s and Te 5p. A shell may have gaps between its marks, so its centre is a mean and needn't be a level. Weight in a distant band can pull a mark far out, and the centre too.", "Densities of states are of both spins, and are converged to about 5%, except beside narrow peaks and in dips. Those at the Fermi level are averaged over about 0.1 eV, so beside a steep edge they take in its tail.", "The rest of the states lies in shells that aren't named, such as most elements' outer s, or in no orbital, as between the atoms. Most metals' empty p shells aren't projected on, so their neighbours' counts and shares take in part of that weight.", "These states are calculated without spin–orbit coupling, which would split Te 5p."], "structure": {"cell": {"a": 5.296, "b": 3.915, "c": 6.767, "beta": 89.79}, "sites": [["Ni", "1a", 0, 0, 0], ["Rh", "1f", 0, 0.5, 0.5], ["Te", "2m", 0.2566, 0, 0.6687], ["Te", "2n", 0.2392, 0.5, 0.1592]], "relaxed_in": "r²SCAN+rVV10", "starting_structure": "a calculated one from the Alexandria database"}, "values": {"filled_shells": {"Ni 3d": {"electrons_per_atom": 8.8, "centre_eV": -2.43, "lower_mark_eV": -3.9, "upper_mark_eV": -1.4}, "Rh 4d": {"electrons_per_atom": 8.4, "centre_eV": -2.77, "lower_mark_eV": -4.9, "upper_mark_eV": -1.2}, "Te 5s": {"electrons_per_atom": 1.9, "centre_eV": -11.63, "lower_mark_eV": -13.0, "upper_mark_eV": -7.4}, "Te 5p": {"electrons_per_atom": 4.1, "centre_eV": -3.42, "lower_mark_eV": -5.8, "upper_mark_eV": -0.8}}, "states_at_the_fermi_level_per_eV_per_atom": 0.32, "mean_states_per_eV_per_atom_in_ranges_from_the_fermi_level": {"−1.5 to 0 eV": 0.66, "−0.3 to 0 eV": 0.42, "0 to 0.3 eV": 0.3, "0 to 1.5 eV": 0.48}, "shares_at_the_fermi_level_percent": {"Te 5p": 72, "Ni 3d": 12, "Rh 4d": 9, "Te 5s": 3, "the rest": 4}, "states_at_the_fermi_level_per_eV_per_atom_of_its_element": {"Ni 3d": 0.24, "Rh 4d": 0.18, "Te 5s": 0.012, "Te 5p": 0.34}}, "ground_state": {"method": "r²SCAN+rVV10", "program": "our DFT code", "energy_above_hull_meV_per_atom": 4, "magnetic_order": "none"}, "notes_on_the_results": {"notes": ["Within 1.5 eV of the Fermi level the density of states, per eV and atom and averaged over about 0.1 eV, is highest (0.96) at the lower end of that range. Within 1.5 eV of the Fermi level it is lowest (0.29) at +0.10 eV."]}, "run_times": {"this_property": ["Our DFT code, r²SCAN+rVV10 single point with density of states (6 atoms, 378 k-points, 2,210-point k-mesh for the density of states): 18 s on 16 vCPUs (AMD EPYC)."]}}